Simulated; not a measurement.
{"formula": "RhTi2Se4", "space_group": "C2/m", "property": "plasma frequency and Fermi velocity", "method": {"name": "r²SCAN", "program": "The DFT code and BoltzTraP2 26.3.1", "known_error": "In our tests on 28 metals, its plasma frequencies missed the measured ones by 13% in the median and were mostly too high, most of all in the magnets Fe and FeSn, at 1.7 and 2.6 times the measured."}, "notes": ["BoltzTraP2 interpolated the bands from 414 irreducible k-points. The sums over the Fermi surface are at 300 K, without spin–orbit coupling. The plasma frequency is Drude's, unscreened. All electrons are taken to have one mean free path λ, which isn't calculated. Correlations that make electrons heavier are left out."], "structure": {"cell": {"a": 13.314, "b": 3.599, "c": 6.216, "beta": 116.39}, "sites": [["Rh", "2a", 0, 0, 0], ["Ti", "4i", 0.2543, 0, 0.2712], ["Se", "4i", 0.1171, 0, 0.4548], ["Se", "4i", 0.3723, 0, 0.035]], "relaxed_in": "r²SCAN", "starting_structure": "a calculated one from the Alexandria database"}, "values": {"plasma_frequency_eV": 2.69, "rms_fermi_velocity_1e5_m_per_s": 3.17, "resistivity_times_mean_free_path_1e-16_ohm_m2": 23.3, "lowest_plasma_frequency_eV": 2.38, "highest_plasma_frequency_eV": 3.08, "resistivity_times_mean_free_path_along_best_axis_1e-16_ohm_m2": 18.8, "resistivity_times_mean_free_path_along_worst_axis_1e-16_ohm_m2": 27.3}, "ground_state": {"method": "r²SCAN", "program": "dft", "energy_above_hull_meV_per_atom": 44, "magnetic_order": "none"}, "notes_on_the_results": {"notes": ["The plasma frequency is 3.08 eV at 5° from a, 2.54 along b and 2.38 at 5° from the normal to the ab plane, with a root mean square of 2.69. On their own k-mesh, these sums have 0.52 states per eV and atom at the Fermi level.", "The resistivity times λ is 18.8 × 10⁻¹⁶ Ω m² at 5° from a, 25.8 along b and 27.3 at 5° from the normal to the ab plane, with a harmonic mean of 23.3."]}, "run_times": {"this_property": ["r²SCAN single point with band energies, 3 runs (7 atoms, 384 k-points): from 10 s (bands at 180 k-points) to 13 s (bands at 320 k-points) on 16 vCPUs (AMD EPYC), summing to 36 s.", "BoltzTraP2, band interpolation and Boltzmann transport, 2 runs (7 atoms, 4 bands): 3 s (180 irreducible k-points) and 4 s (414 irreducible k-points) on 4 vCPUs (AMD EPYC).", "Together these used 10 vCPU-minutes."]}}